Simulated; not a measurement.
{"step": "HCN* → CN* + H*", "face": "RhAl(110)", "about": "Part of a network of reactions for the thermal atomic layer deposition of RhAl on itself. The slab was cut from the crystal at rev-vdW-DF2's lattice (a = 2.990 Å), and is 6.4 Å thick, with its lowest 50% of atoms held and Al and Rh outermost. In rev-vdW-DF2 it had the lowest surface energy of 8 endings of 5 low-index faces that aren't polar, each in its smallest cell, at chemical potentials midway between those of the film's equilibria with its two neighbouring solids. In rev-vdW-DF2's tests of this slab with Cl, CO and an adatom, a finer k-mesh than the energies' moved an energy of adsorption by up to 0.04 eV (2.3%), a wider cell (where the site was the same) by 0.009 eV (0.5%), and more held layers by 0.06 eV (3.7%), where the percentages are of those energies' mean size.", "method": "Plane-wave PAW DFT in our DFT code. rev-vdW-DF2 made the structures and vibrations, from starts that learned potentials proposed, and r²SCAN+rVV10, optB88-vdW and RPBE are single points on those structures. optB88-vdW is close kin to rev-vdW-DF2, so their agreement shows little, and RPBE has no dispersion, so it binds large fragments too weakly. A star marks what is adsorbed. Each fragment is alone in its cell on a clean face, where a film that grows is crowded and rough. Energies are electronic, with no zero-point energy unless they say so. The slab is Al32Rh32, with its lowest 32 atoms held, in a cell of 1.01 nm² by 22.5 Å, with a dipole correction. Its k-mesh is 2×2 shifted for structures and 3×3 for energies, which are extrapolated from a Gaussian smearing of 0.2 eV. Each energy had a search for lower electronic states. rev-vdW-DF2's also tested for a magnet, and the other methods have spin only where it found one. Wavenumbers are with the slab held still, so by the reduced mass the stretch of a bond to one of its atoms is too low, by up to about half where that atom is much the lighter. Reactants and products are each at their lowest found, and apart, from runs that aren't among those timed here. Free molecules and solids were relaxed in rev-vdW-DF2 too, in cells and meshes of their own, and each method has one cutoff for them and the slab. Atoms count as bonded within 1.22 times the sum of their covalent radii plus 0.1 Å, and hollows of different stacking aren't told apart.", "search": "The learned potential PET-MAD began 18 scans and 40 guesses with the bonds half made, and refined the lowest, which it also tried at 24 other places. Another learned potential climbed from 32 copies of the lowest tops. DFT tried 3 of the lowest paths, and a lower one may exist. Moves between sites and conformers are taken to be faster than the step. One calculator jumped between all these structures, which is the likely cause of any warning on its trajectory's energy.", "known_errors": ["Against 15 barriers of small molecules on Ru, Rh, Ir and NiAl, derived from measurements (three are those of functionals that match molecular beams, one of them RPBE), the mean absolute error was 0.41 eV (46% of the mean size) in rev-vdW-DF2, 0.50 (55%) in r²SCAN+rVV10, 0.35 (39%) in optB88-vdW and 0.16 (18%) in RPBE. On average rev-vdW-DF2 put the 7 from the gas 0.56 eV (77%) too low, the 5 splittings on the surface 0.29 eV (31%) too low and the 3 recombinations 0.28 eV (22%) too high. In rev-vdW-DF2, 29 differences between them of over 0.2 eV (0.87 on average) were 58% off, and 86% had the right sign. So rev-vdW-DF2 missed our pass mark (0.2 eV and 25%, with differences under 50% off and 85% right in sign). RPBE met it. Trends between faces are barely tested. No measured case had a halogen, a precursor or a large ligand, or was on Mo or a silicide.", "A random 162 steps were searched again on PET-MAD alone, about three times as hard and from another seed. In rev-vdW-DF2 its top was over 0.1 eV lower (about 14% of a typical barrier) in 24, and that much higher in 11. Only 10 of the lower ones were converged saddles that lead to the products, and those were at most 0.5 eV lower.", "As a test of the program alone, VASP made r²SCAN+rVV10 single points on the same structures for 1099 steps of smaller fragments without spin. Its barriers differed from our DFT code's by a mean 0.004 eV (0.6% of their mean size), and by at most 0.03."], "outcome": "The top is a saddle that was converged on DFT's forces, with a negative curvature along its mode. DFT relaxations from its two sides gave the structures before and after it. Those could stop at 0.05 eV/Å, so either may be a shelf and no true minimum.", "top_above_the_reactants_eV": {"rev-vdW-DF2": 0.84, "r²SCAN+rVV10": 0.89, "optB88-vdW": 0.83, "RPBE": 0.63, "range": "0.26 eV, 33% of their mean size (0.06 eV without RPBE)"}, "top_above_the_free_molecule_eV": {"rev-vdW-DF2": -0.49, "r²SCAN+rVV10": -0.67, "optB88-vdW": -0.37, "RPBE": 0.08, "range": "0.75 eV, 186% of their mean size (0.30 eV without RPBE)", "signs": "differ, but only by RPBE's"}, "reaction_energy_eV": {"rev-vdW-DF2": -0.16, "r²SCAN+rVV10": -0.21, "optB88-vdW": -0.18, "RPBE": -0.27, "range": "0.11 eV, 54% of their mean size (0.05 eV without RPBE)", "signs": "agree"}, "rates": {"about": "By transition-state theory, at kT/h over the highest in free energy of the top and the two sides, with no tunnelling, diffusion or count of equivalent paths. Where two fragments meet, a constant is per site, and is to be multiplied by both coverages. The adsorbate's atoms vibrate harmonically on a rigid slab, with imaginary modes and those under 50 cm⁻¹ raised to that, which understates the entropy of what is loosely bound.", "°C": [200, 300, 400], "forward": {"rev-vdW-DF2_zero_point_change_to_the_top_eV": -0.15, "rev-vdW-DF2_prefactor_over_the_top_at_300_°C_per_s": "8.9e+13", "log10_rate_constant_per_s": {"rev-vdW-DF2": [6.5, 7.9, 8.9], "r²SCAN+rVV10": [5.9, 7.4, 8.5], "optB88-vdW": [6.5, 7.9, 8.9], "RPBE": [8.7, 9.7, 10.4], "range": [2.8, 2.3, 1.9], "range_without_RPBE": [0.6, 0.5, 0.4]}}, "backward": {"rev-vdW-DF2_zero_point_change_to_the_top_eV": -0.02, "rev-vdW-DF2_prefactor_over_the_top_at_300_°C_per_s": "2.5e+13", "log10_rate_constant_per_s": {"rev-vdW-DF2": [2.9, 4.8, 6.1], "r²SCAN+rVV10": [1.7, 3.8, 5.3], "optB88-vdW": [2.7, 4.6, 6.0], "RPBE": [4.0, 5.7, 6.9], "range": [2.3, 1.9, 1.6], "range_without_RPBE": [1.2, 1.0, 0.8]}}, "from_the_gas": {"about": "Of an ideal gas that is trapped at every collision, and then either leaves or takes this step, on 15 sites a nm².", "collisions_per_site_and_s_at_10_Pa": [16000.0, 14000.0, 13000.0], "log10_chance_per_collision": {"rev-vdW-DF2": [0.0, 0.0, 0.0], "r²SCAN+rVV10": [0.0, 0.0, 0.0], "optB88-vdW": [0.0, 0.0, 0.0], "RPBE": [-2.5, -2.5, -2.4], "range": [2.5, 2.5, 2.4], "range_without_RPBE": [0.0, 0.0, 0.0]}}}, "in_rev-vdW-DF2": {"apart": {"HCN*": "C to 1 Al and 2 Rh; N to 1 Al and 2 Rh", "CN*": "C to 1 Al and 2 Rh; N to 1 Al", "H*": "H to 1 Al and 2 Rh"}, "along_the_path": {"before": {"eV_against_the_top_on_the_structures_mesh": -0.54, "parting_C1–H2_Å": 1.1, "bonded": "C to 1 Al and 1 Rh; N to 1 Al and 1 Rh"}, "top": {"eV_against_the_top_on_the_structures_mesh": 0.0, "parting_C1–H2_Å": 1.38, "bonded": "C to 2 Rh; H to 1 Rh"}, "after": {"eV_against_the_top_on_the_structures_mesh": -0.83, "parting_C1–H2_Å": 2.95, "bonded": "C to 1 Al and 2 Rh; H to 1 Al and 2 Rh; N to 1 Al"}}, "at_the_top": {"bonds_to_the_slab_Å": {"C1–Rh(s)": [1.99, 2.37], "H2–Rh(s)": [1.7]}, "own_bonds_Å": {"C1–H2": 1.38, "C1–N3": 1.2}, "bader_charge_e": -0.51, "bader_charges_e": {"C1": 0.52, "H2": 0.07, "N3": -1.1}, "work_function_eV": {"clean": 5.05, "with_it": 5.3}, "d_band_centre_of_the_bonded_atoms_when_clean_eV": -1.61, "largest_move_of_a_slab_atom_Å": 0.22, "wavenumbers_cm-1": "451i 34 138 292 303 322 522 1708 1914", "structure_Å": "C1 0.00 0.00 1.55; H2 0.57 1.25 1.72; N3 -0.42 -0.80 2.34; Rh(s) 0.58 1.14 0.03; Rh(s) -1.13 -1.23 -0.12"}}, "notes": ["No barrier was sought between the gas and its adsorbed state."], "run_times": ["a search for a fragment's poses with the learned potential PET-MAD (67 atoms): 107 s on 16 vCPUs (AMD EPYC).", "a search for a step's saddles with the learned potential PET-MAD (67 atoms): 904 s on 16 vCPUs (Intel Xeon).", "rev-vdW-DF2 search for a saddle and its ends in our DFT code, with the learned potential PET-MAD choosing the steps, 2 runs (67 atoms): 449 to 729 s each on 16 vCPUs (AMD EPYC, Intel Xeon).", "rev-vdW-DF2 relaxation of a slab in our DFT code (64 atoms): 21 s on 16 vCPUs (AMD EPYC).", "rev-vdW-DF2 single point on a slab in our DFT code, with a search for lower electronic states, 3 runs (64 to 67 atoms): 12 to 228 s each on 16 vCPUs (AMD EPYC, Intel Xeon).", "r²SCAN+rVV10 single point on a slab in our DFT code, with a search for lower electronic states, 2 runs (64 to 67 atoms): 55 to 128 s each on 16 vCPUs (AMD EPYC, Intel Xeon).", "optB88-vdW single point on a slab in our DFT code, with a search for lower electronic states, 2 runs (64 to 67 atoms): 19 to 44 s each on 16 vCPUs (AMD EPYC, Intel Xeon).", "RPBE single point on a slab in our DFT code, with a search for lower electronic states, 2 runs (64 to 67 atoms): 16 to 24 s each on 16 vCPUs (AMD EPYC).", "searches for saddles and their ends with a learned potential, and not DFT (67 atoms): 5 s on one shared H100.", "rev-vdW-DF2 force constants of an adsorbate by finite differences in our DFT code (67 atoms): 293 s on 16 vCPUs (Intel Xeon)."]}